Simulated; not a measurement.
{"formula": "Pd2HfSn", "space_group": "Fm-3m", "property": "vacancy", "of": {"defect": "Hf vacancy", "charge": 0}, "method": {"name": "r²SCAN supercell, relaxed in a fixed cell", "program": "dft", "known_error": "In 25 pure metals the vacancy's energy was 0.3 eV from the measured one on average and up to 1.1 eV off; no alloy or metallic compound was checked, and of magnetic compounds only two oxides, whose O vacancies were 0.3 and 0.9 eV too high."}, "notes": ["It is in a supercell of 48 atoms that repeats every 9.3 Å.", "In the compound the chemical potential of Hf is at most its element's, and wherever it is lower, the vacancy costs less by as much.", "The values leave out spin–orbit coupling."], "caution": "Some of these results are doubtful; see the notes after them.", "values": {"formation_energy_with_its_atom_put_in_its_element_eV": 1.44, "the_same_with_no_atom_moved_eV": 2.01, "element_as": "hcp Hf (space group P6_3/mmc)", "change_of_net_moment_muB": 0.0}, "structure": {"cell": {"a": 6.56}, "sites": [["Pd", "8c", 0.25, 0.25, 0.25], ["Hf", "4a", 0, 0, 0], ["Sn", "4b", 0.5, 0.5, 0.5]], "relaxed_in": "r²SCAN", "starting_structure": "a calculated one from the Materials Cloud three-dimensional crystals database, as copied in the data set Massive Atomic Diversity"}, "ground_state": {"method": "r²SCAN", "program": "dft", "energy_above_hull_meV_per_atom": 59, "magnetic_order": "none"}, "notes_on_the_results": {"notes": ["The energy with no atom moved is rough, since it adds the gain by relaxing as found on the relaxation's coarser k-points.", "Relaxing moves the nearest atoms: 8 Pd by 0.21 Å outwards; 6 Sn by 0.15 Å inwards on average.", "The final run's finer k-points lowered the vacancy's energy by 0.19 eV, which is included. One Pd lies 7.1 Å away, about as far as the supercell reaches, yet its bond to one Pd, which is 5.4 Å from the defect, goes from 3.28 to 3.45 Å. So the distortion may be that of the defect and its copies together, and a lone one's may differ. A learned potential (PET-OMat) gave DFT its first guess. It finds the crystal itself ready to distort, which may be its own error, so it didn't look for other minima, and one may be lower."]}, "run_times": {"this_property": ["The learned potential PET-OMat, relaxations of a supercell with a vacancy (47 atoms, 1 defect position): 17 s on 16 vCPUs (AMD EPYC).", "r²SCAN relaxation in a fixed cell, 2 runs (18 k-points, 4 steps): 24 s (47 atoms) and 25 s (48 atoms) on 16 vCPUs (AMD EPYC).", "r²SCAN single point, 5 runs: from 19 s (47 atoms, 18 k-points) to 1.8 min (47 atoms, 192 k-points) on 16 vCPUs (AMD EPYC), summing to 3.7 min.", "r²SCAN single point (4 atoms, 6×6×6 k-mesh): 7 s on 4 vCPUs (AMD EPYC).", "Together these used 77 vCPU-minutes.", "Its runs, timed or not, include those on the perfect crystal, but not any shared ones behind its element's energy."]}}